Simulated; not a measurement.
{"formula": "HfZrO4", "space_group": "P-1", "property": "a dopant's or impurity's charge states, levels and formation energy", "of": {"defect": "interstitial Ar"}, "series": ["Guests between the atoms in HfZrO4 (P-1)", "Ar between the atoms in different crystals"], "results": {"r²SCAN": {"method": {"name": "r²SCAN supercell at one k-point, searched from several starting structures in PBEsol, corrected for its size, and set against HSE06's band edges, with the energies of the states that are stable or nearly so from a larger supercell of 144 atoms", "program": "VASP 6.6.1 for the supercells and the alignment of the band edges, and our DFT code for the host's permittivities, gap in HSE06 and competing phases, with our own scripts for the search, the relaxations and the size correction", "known_error": "As it's run here, against 10 measured levels of interstitials (all in Si or Ge), this method was 0.08 eV off on average, or 7% of the gap (18% at worst), where guessing mid-gap is 27% off. Any that it didn't find in the gap (2) count as at its edge. That passed our mark. The tests of the method as it's run here weren't blind: the calculation, and our rules for which values count, were refined after results on those cases had been seen, though nothing was fitted to them. Formation energies were checked only for 8 interstitial 3d metals in Si, and were 0.43 eV (16%) from measured ones on average, and mostly too low.", "formation_energies": "They are VASP's, all raised by 0.02 eV, which is our DFT code's difference from it on single points at a charge of 0, each with its own elements. That is because VASP's PAW files here are lighter."}, "values": {"host_band_gap_in_HSE06_eV": 5.38, "stable_charges": [2, 0], "further_charges_may_be_stable": true, "transition_levels": [{"charges": "+2/0", "above_valence_band_eV": 1.58, "below_conduction_band_eV": 3.8}], "formation_energy_with_fermi_level_at_valence_band_top_eV": {"+2": 3.38, "+1": 5.21, "0": 6.54}, "formation_energy_with_fermi_level_in_mid_gap_eV": 6.54, "growth_for_these_energies": {"favours_the_defect": "most", "chemical_potentials_from_elements_at_0_K_eV": {"Ar": 0.0}, "in_equilibrium_with": ["elemental Ar"]}, "capture_of_a_carrier": {"charge_before": 2, "captures": "electron", "zero_phonon_line_eV": 3.55, "relaxation_energy_eV": null, "mean_phonon_energy_meV": null, "huang_rhys_factor": null, "classical_barrier_to_nonradiative_capture_eV": null, "emission_peak_if_radiative_eV": null, "emission_width_at_300_K_eV": null}}, "bader_charges": {"method": "Bader's partition of r²SCAN's density in our DFT code, on VASP's structures and spins, in units of e. They are usually much smaller than formal charges.", "by_the_cell's_charge": {"+2": {"guest": -0.04, "nearest_neighbours": [{"element": "Hf", "count": 3, "mean_charge": 2.71, "in_the_perfect_crystal": 2.73}, {"element": "Zr", "count": 1, "mean_charge": 2.64, "in_the_perfect_crystal": 2.69}, {"element": "O", "count": 10, "mean_charge": -1.29, "in_the_perfect_crystal": -1.35}]}, "0": {"guest": -0.06, "nearest_neighbours": [{"element": "Hf", "count": 2, "mean_charge": 2.7, "in_the_perfect_crystal": 2.73}, {"element": "Zr", "count": 1, "mean_charge": 2.67, "in_the_perfect_crystal": 2.69}, {"element": "O", "count": 7, "mean_charge": -1.35, "in_the_perfect_crystal": -1.35}]}, "−1": {"guest": -0.11, "nearest_neighbours": [{"element": "Hf", "count": 1, "mean_charge": 2.69, "in_the_perfect_crystal": 2.73}, {"element": "Zr", "count": 2, "mean_charge": 2.47, "in_the_perfect_crystal": 2.69}, {"element": "O", "count": 7, "mean_charge": -1.36, "in_the_perfect_crystal": -1.35}]}}}, "second_code": {"method": "Our DFT code repeated the stable states in r²SCAN as single points on VASP's structures and spins, with its own PAW files and its own energies of the elements. It then searched each for a lower electronic state, with the spin free and the atoms held. The structures, the band edges, any change in a larger supercell and any hydrogen-like estimate are taken from the first calculation, so those aren't checked.", "levels_above_valence_band": {"(+2/0)": {"VASP_eV": 1.58, "dft_eV": 1.63, "difference_as_percent_of_the_gap": 0.8}}, "formation_energy_from_the_elements_in_mid_gap": {"VASP_eV": 6.52, "dft_eV": 6.54, "difference_as_percent": 0.3}, "search_by_charge": {"+2": "It found no state more than 0.05 eV lower.", "0": "It found no state more than 0.05 eV lower.", "−1": "It found no state more than 0.05 eV lower."}}, "g0w0": {"method": "Our DFT code ran G₀W₀ from r²SCAN, without spin–orbit coupling, on the host's own cell, with a k-mesh of 3×3×3, and on the defect's closed shells, with the supercell's 72 sites and one k-point. A closed shell's quasiparticle gives the level with the atoms held, and our own code corrects that for the cell's size, taking its charge as a point. VASP's energy of the relaxation that follows is added where an electron leaves, and subtracted where one arrives. A level that takes several electrons at once is the mean of its steps. These levels weren't converged in the cell's size or checked against measurements, and a d or f level can depend strongly on the functional from which G₀W₀ starts.", "host's_gap_eV": 5.74, "levels": {"(+2/0)": {"r²SCAN's_level_as_percent_of_HSE06's_gap": 29, "G₀W₀'s_level_above_its_valence_band_eV": 1.68, "as_percent_of_its_gap": 29, "steps": [{"from_charge": 2, "to_charge": 1, "G₀W₀'s_level_with_the_atoms_held_eV": 5.38, "r²SCAN's_relaxation_energy_eV": 3.21, "change_in_a_larger_supercell_eV": 0.09, "doubt": "With the atoms held in the first supercell, the carrier may be mixed with its band, so this relaxation energy isn't settled, and the level is less sure."}, {"from_charge": 0, "to_charge": 1, "G₀W₀'s_level_with_the_atoms_held_eV": 0.16, "r²SCAN's_relaxation_energy_eV": 1.03, "change_in_a_larger_supercell_eV": -0.09}]}}}}, "HSE06": {"method": {"name": "HSE06 supercell at one k-point, with the atoms relaxed from where r²SCAN left them after a search in PBEsol, and corrected for its size, with r²SCAN's changes of energy in a larger supercell of 144 atoms", "program": "Our DFT code, after the semilocal runs in VASP 6.6.1, with our own scripts for the search, the relaxations and the size correction", "known_error": "As it's run here, against 9 measured levels of interstitials (all in Si or Ge), this method was 0.13 eV off on average, or 12% of the gap (28% at worst), where guessing mid-gap is 26% off. Any that it didn't find in the gap (2) count as at its edge. That missed our pass mark, since it lacked over a fifth of the levels. It gave no value for 1 more. The tests of the method as it's run here weren't blind: the calculation, and our rules for which values count, were refined after results on those cases had been seen, though nothing was fitted to them."}, "values": {"host_band_gap_eV": 5.45, "stable_charges": null, "transition_levels": [{"charges": "+2/0", "above_valence_band_eV": 1.7, "below_conduction_band_eV": 3.75}, {"charges": "0/-1", "above_valence_band_eV": null, "below_conduction_band_eV": null}]}}, "DD-RSH-CAM": {"method": {"name": "DD-RSH-CAM supercell at one k-point, with the atoms relaxed from where r²SCAN left them after a search in PBEsol, and corrected for its size, with r²SCAN's changes of energy in a larger supercell of 144 atoms", "program": "Our DFT code, after the semilocal runs in VASP 6.6.1, with our own scripts for the search, the relaxations and the size correction", "known_error": "As it's run here, against 9 measured levels of interstitials (all in Si or Ge), this method was 0.23 eV off on average, or 20% of the gap (54% at worst), and mostly too high, where guessing mid-gap is 26% off. Any that it didn't find in the gap (2) count as at its edge. That missed our pass mark, since it lacked over a fifth of the levels. It gave no value for 1 more. The tests of the method as it's run here weren't blind: the calculation, and our rules for which values count, were refined after results on those cases had been seen, though nothing was fitted to them."}, "values": {"host_band_gap_eV": 6.53, "stable_charges": null, "transition_levels": [{"charges": "+2/0", "above_valence_band_eV": 2.41, "below_conduction_band_eV": 4.12}, {"charges": "0/-1", "above_valence_band_eV": null, "below_conduction_band_eV": null}]}}}, "agreement": "This defect has no settled list of stable charges in HSE06 or DD-RSH-CAM, so the functionals aren't compared on those, or on whether it has donor or acceptor levels. The one level that can be compared is (+2/0): r²SCAN, HSE06 and DD-RSH-CAM put it 29%, 31% and 37% of the way up their gaps, and differ by 8% of the gap. Levels that aren't settled in HSE06 and DD-RSH-CAM are left out of this comparison, and may differ more. These results aren't independent: the hybrids start from r²SCAN's structures and spins, or from each other's, and try no other charge, and r²SCAN takes HSE06's band edges.", "formation_energy_from_the_elements_in_mid_gap": {"about": "The guest comes from its element at 0 K, and any atom that it replaces returns to its own, so no compound limits their chemical potentials. The Fermi level is in the middle of HSE06's gap, and each method has its own lowest charge there. The elements have r²SCAN's structures and magnetic orders in each method, but for weak moments and moves worth under 0.05 eV, and any change that r²SCAN found in a larger supercell is added in each. Unless it's noted otherwise, the r²SCAN and rev-vdW-DF2 values are VASP's, shifted by our DFT code's difference from it on single points in r²SCAN. The HSE06 value comes from the same code and supercells as its levels, with no dispersion forces. The rev-vdW-DF2 value comes from single points in VASP on r²SCAN's structures and spins, at each charge within 0.5 eV of the lowest in r²SCAN. HSE06's and rev-vdW-DF2's formation energies haven't been checked against measurements.", "r²SCAN": {"program": "VASP, shifted towards our DFT code", "charge": 0, "energy_eV": 6.54}, "HSE06": {"program": "our DFT code", "charge": 0, "energy_eV": 6.8, "by_charge_with_fermi_level_at_valence_band_top_eV": {"+2": 3.4, "0": 6.8}}, "rev-vdW-DF2": {"program": "VASP, shifted towards our DFT code", "charge": 0, "energy_eV": 6.13}, "agreement": {"on_the_sign": "they agree", "spread_eV": 0.67, "spread_as_percent_of_the_mean_size": 10}}, "explaining_quantities": {"about": "These are for the first supercell, and the charges that came out stable, except those whose energy is only an estimate. Each functional relaxes from the last one's structure, and stops once it's predicted to gain under 8 meV more (16 in r²SCAN, after its first step), so distances may be a few hundredths of an Å off its own minimum, or still the last one's. One k-point can split bonds that should be equal, by as much as 6% for a soft centre in a narrow gap, and so a splitting of that size doesn't show a real distortion. A guest's move off its site may be false too. Orbitals are Kohn–Sham ones at the supercell's one k-point, which misses the band edges, and count from that functional's own valence-band top with no correction for the cell's charge, so they aren't transition levels. The nearest atoms needn't all be bonded.", "host_band_edges_on_r²SCAN's_structure_with_the_mean_potentials_aligned": {"r²SCAN": {"valence_band_top_eV": 0.0, "conduction_band_bottom_eV": 4.29}, "HSE06": {"valence_band_top_eV": -0.7, "conduction_band_bottom_eV": 4.68}}, "host_static_permittivity_in_r²SCAN_principal_values": [15.5, 19.6, 21.4], "r²SCAN": {"moments_and_shares": "within VASP's atomic spheres", "by_charge": {"+2": {"no_atom_moved_in_this_functional": true, "nearest_atoms_Å": {"O": [2.49, 2.56, 2.73, 2.76, 2.82, 2.82, 2.86, 2.87, 2.89], "Hf": [2.51, 2.84], "Zr": [2.54]}, "largest_move_of_a_host_atom_Å": 1.92, "the_cell's_moment_μB": 0, "highest_filled_orbital": {"eV": -0.12, "percent_on_the_guest": 0}, "lowest_empty_orbital": {"eV": 4.12, "percent_on_the_guest": 0}}, "0": {"no_atom_moved_in_this_functional": true, "nearest_atoms_Å": {"O": [2.35, 2.39, 2.43, 2.49, 2.56, 2.71, 2.72], "Hf": [2.49, 2.59], "Zr": [2.66]}, "largest_move_of_a_host_atom_Å": 0.71, "the_cell's_moment_μB": 0, "highest_filled_orbital": {"eV": 0.18, "percent_on_the_guest": 8}, "lowest_empty_orbital": {"eV": 4.45, "percent_on_the_guest": 0}}, "-1": {"is_settled": false, "nearest_atoms_Å": {"O": [2.39, 2.42, 2.45, 2.5, 2.61, 2.69, 2.7], "Zr": [2.52, 2.53], "Hf": [2.66, 2.96]}, "largest_move_of_a_host_atom_Å": 0.82, "the_cell's_moment_μB": 1, "moment_on_the_guest_μB": -0.01, "highest_filled_orbital": {"eV": 3.87, "percent_on_the_guest": 0}, "lowest_empty_orbital": {"eV": 4.47, "percent_on_the_guest": 0}}}}, "HSE06": {"moments_and_shares": "Hirshfeld's and Voronoi's, in our DFT code", "by_charge": {"+2": {"is_settled": false, "nearest_atoms_Å": {"O": [2.48, 2.55, 2.73, 2.77, 2.82, 2.84, 2.87, 2.88, 2.89], "Hf": [2.52, 2.84], "Zr": [2.54]}, "largest_move_of_a_host_atom_Å": 1.92, "the_cell's_moment_μB": 0, "highest_filled_orbital": {"eV": -0.08, "percent_on_the_guest": 0}, "lowest_empty_orbital": {"eV": 5.55, "percent_on_the_guest": 2}}, "0": {"is_settled": false, "nearest_atoms_Å": {"O": [2.35, 2.38, 2.44, 2.48, 2.58, 2.7, 2.71], "Hf": [2.5, 2.6], "Zr": [2.67]}, "largest_move_of_a_host_atom_Å": 0.7, "the_cell's_moment_μB": 0, "highest_filled_orbital": {"eV": 0.22, "percent_on_the_guest": 7}, "lowest_empty_orbital": {"eV": 5.63, "percent_on_the_guest": 2}}, "-1": {"is_settled": false, "nearest_atoms_Å": {"O": [2.39, 2.4, 2.45, 2.49, 2.61, 2.68, 2.7], "Zr": [2.52, 2.53], "Hf": [2.67, 2.97]}, "largest_move_of_a_host_atom_Å": 0.79, "the_cell's_moment_μB": 1, "moment_on_the_guest_μB": 0.06, "highest_filled_orbital": {"eV": 4.36, "percent_on_the_guest": 6}, "lowest_empty_orbital": {"eV": 5.65, "percent_on_the_guest": 1}}}}, "DD-RSH-CAM": {"moments_and_shares": "Hirshfeld's and Voronoi's, in our DFT code", "by_charge": {"+2": {"is_settled": false, "nearest_atoms_Å": {"O": [2.48, 2.54, 2.71, 2.76, 2.82, 2.84, 2.86, 2.89, 2.89], "Hf": [2.52, 2.82], "Zr": [2.55]}, "largest_move_of_a_host_atom_Å": 1.9, "the_cell's_moment_μB": 0, "highest_filled_orbital": {"eV": -0.12, "percent_on_the_guest": 0}, "lowest_empty_orbital": {"eV": 6.62, "percent_on_the_guest": 2}}, "0": {"is_settled": false, "nearest_atoms_Å": {"O": [2.35, 2.37, 2.44, 2.48, 2.6, 2.69, 2.69], "Hf": [2.5, 2.6], "Zr": [2.67]}, "largest_move_of_a_host_atom_Å": 0.65, "the_cell's_moment_μB": 0, "highest_filled_orbital": {"eV": 0.12, "percent_on_the_guest": 7}, "lowest_empty_orbital": {"eV": 6.69, "percent_on_the_guest": 4}}, "-1": {"is_settled": false, "nearest_atoms_Å": {"O": [2.38, 2.4, 2.45, 2.48, 2.63, 2.68, 2.69], "Zr": [2.52, 2.52], "Hf": [2.67, 2.96]}, "largest_move_of_a_host_atom_Å": 0.75, "the_cell's_moment_μB": 1, "moment_on_the_guest_μB": 0.05, "highest_filled_orbital": {"eV": 4.59, "percent_on_the_guest": 6}, "lowest_empty_orbital": {"eV": 6.72, "percent_on_the_guest": 2}}, "-2": {"is_settled": false, "nearest_atoms_Å": {"O": [2.4, 2.44, 2.48, 2.49, 2.65, 2.65, 2.66], "Zr": [2.48, 2.52], "Hf": [2.65, 2.96]}, "largest_move_of_a_host_atom_Å": 0.85, "the_cell's_moment_μB": 0, "highest_filled_orbital": {"eV": 5.08, "percent_on_the_guest": 9}, "lowest_empty_orbital": {"eV": 6.75, "percent_on_the_guest": 1}}}}}, "structure": {"host": {"relaxed_in": "r²SCAN", "relaxed_by": "our DFT code", "cell": {"a": 5.133, "b": 5.204, "c": 5.312, "alpha": 89.89, "beta": 80.57, "gamma": 89.85}, "sites": [["Hf", "2i", 0.2229, 0.4587, 0.2084], ["Zr", "2i", 0.2246, 0.0427, 0.7095], ["O", "2i", 0.0505, 0.7554, 0.9784], ["O", "2i", 0.052, 0.7403, 0.4782], ["O", "2i", 0.4289, 0.167, 0.3435], ["O", "2i", 0.4318, 0.3345, 0.8447]], "starting_structure": "an ordered model of a disordered alloy, made by putting other elements into a structure from the Materials Project or the Crystallography Open Database and relaxing it with the learned potential PET-OMat"}, "defect_in_r²SCAN": {"supercell_vectors_Å": [[-6.006, 5.199, -5.218], [-6.042, -5.209, -5.214], [-3.35, 0.023, 10.493]], "the_16_nearest_atoms_from_the_guest_by_charge_Å": {"+2": [["O", -1.01, -2.27, 0.14], ["Hf", -2.34, -0.76, -0.51], ["Zr", 1.14, 2.26, 0.03], ["O", 0.38, 1.54, 2.02], ["O", 1.99, 0.92, -1.64], ["O", 1.55, -1.72, -1.51], ["O", 2.02, -1.6, 1.12], ["O", -1.21, -1.21, -2.25], ["Hf", 0.59, -0.3, -2.76], ["O", -2.6, 0.78, 0.9], ["O", -0.47, 1.51, -2.39], ["O", 2.59, 0.9, 0.94], ["Hf", 1.43, -0.16, 2.58], ["O", -0.37, -1.18, 2.75], ["O", -0.77, 2.95, 0.12], ["Hf", 3.2, -0.61, -0.5]], "0": [["O", -0.79, 1.38, -1.73], ["O", -1.28, -1.96, -0.47], ["O", 1.97, -1.24, 0.7], ["Hf", 1.24, 0.26, 2.14], ["O", 0.13, 1.97, 1.51], ["O", -0.54, -0.86, 2.36], ["Hf", -2.32, -0.15, -1.15], ["Zr", 0.71, 2.49, -0.62], ["O", 2.34, 1.31, 0.39], ["O", 1.35, -1.29, -1.98], ["Zr", 0.65, -2.85, -0.65], ["O", -2.81, 1.29, 0.36], ["Hf", 2.97, -0.2, -1.01], ["O", 1.79, 1.34, -2.22], ["Hf", 0.24, 0.32, -3.27], ["O", -1.43, -0.84, -2.91]], "-1, not settled": [["O", 1.25, -2.0, 0.38], ["O", 0.8, 1.55, 1.68], ["O", -1.95, -1.29, -0.76], ["O", -0.03, 1.97, -1.53], ["Zr", -1.21, 0.27, -2.19], ["Zr", 2.29, -0.12, 1.06], ["O", 0.58, -0.86, -2.39], ["Hf", -0.65, 2.52, 0.55], ["O", -1.32, -1.33, 1.93], ["O", -2.29, 1.35, -0.47], ["Hf", -0.66, -2.83, 0.56], ["Zr", -2.95, -0.19, 0.93], ["O", -1.78, 1.38, 2.14], ["Zr", -0.18, 0.35, 3.18], ["O", 2.85, 1.39, -0.48], ["Hf", 1.79, -2.36, -1.62]]}}}, "notes": {"on all the methods": ["Where this defect is positive or negative, the Ar atom itself probably stays neutral, and the carriers lie mostly on the host's atoms, so those levels aren't Ar's own. It wasn't tested whether the same distortion would hold them without the Ar, and no barrier to it was calculated.", "Charges from +2 to −2 were calculated, in a supercell of 72 atoms whose images lie 9.5 Å apart. There, at one mean-value k-point, away from Γ, VASP relaxed 165 defect structures with PBEsol, and then, with r²SCAN, the best at each charge that the defect held. A relaxation stops, often at its first step in the second functional, once it is predicted to gain under 4 meV more in the first or 8 meV in the second (16 after its first step), and that gain is counted. One that runs out of steps may have up to 50 meV left. The size correction (after Kumagai and Oba) uses a static permittivity of 16 to 21 by axis. Of the structures in PBEsol, 108 began from random places, at charges of +2, +1, 0, −1 and −2, and six of these came to no usable end. An earlier best structure at each such charge was also relaxed further in PBEsol, towards a tolerance of 0.2 meV. Where PBEsol left other forms near the best there, the lowest few were relaxed in r²SCAN too. Last, five in PBEsol began from the best structure of a nearby charge. That stage, with its finds carried to nearby charges, lowered the first supercell's own state by 0.13 eV at +1. Since the first supercell's size can decide between close structures, one more of them, at a charge of −1, was relaxed in r²SCAN in a larger one too. No clearly lower state came of that.", "Only its likeliest places and some random ones were calculated, so a lower one may have been missed.", "A guest that takes a host atom's site, and leaves that atom between the others, can count as this defect too, but the search often misses such forms. The values aren't compared with those of the two as separate defects, which may cost less.", "Only the nearest neighbours are listed, so longer bonds may be left out.", "Every value leaves out spin–orbit coupling, which in r²SCAN hardly changes the host's gap.", "The host was relaxed with its symmetry kept. On a coarser k-mesh that both codes took, VASP's gap with the supercell's PAW files differs from our DFT code's in HSE06 by −0.027 eV (−0.5%), and in DD-RSH-CAM by −0.047 eV (−0.7%). The conduction-band bottom is set by our DFT code's gap, so depths below it from VASP's cells would change by as much against VASP's own.", "DD-RSH-CAM's share of exact exchange comes from the electronic permittivity in r²SCAN, and wasn't made self-consistent. Fitted to the screening in the random-phase approximation on r²SCAN's bands, its inverse range is 1.49 Å⁻¹.", "The search can still miss a lower structure. In 91 settled defects of a random sample, twelve further random starting structures at each charge that they held lowered the least energy at some Fermi level by over 0.1 eV in 11, in r²SCAN's first supercell. The median of those falls was 0.4 eV (17% of the gap), and the largest 1.9 eV. Counting unstable charges too, 27 of 424 states fell by over 0.1 eV. This record's search had one more round than was tested there, and how often that still misses a structure wasn't measured.", "At a charge of +1, the search's last stage replaced its earlier state, for a gain of under 0.5 eV. That earlier state could still be the lower in a larger supercell or a hybrid.", "To scale any error here, 0.1 eV is 1.9% of this crystal's gap in HSE06. The tests and other runs of ours that the methods' notes cite mostly used earlier builds of the programs."], "on r²SCAN": ["Aligned by the mean electrostatic potential, HSE06's valence-band top lies 0.70 eV below r²SCAN's, and its conduction-band bottom 0.39 eV above r²SCAN's, whose gap is 4.29 eV with the supercell's settings. Unless it is said below, a deep level stays put while those edges move, so its depth changes by that edge's shift.", "With r²SCAN, VASP also relaxed the states that are stable or nearly so in a larger supercell, of 144 atoms whose images lie 12.4 Å apart, and corrected them likewise. That changed their energies by +0.04 eV at +2, +0.13 eV at +1, +0.05 eV at 0 and +0.04 eV at −1. The results include those changes, while the structures and the relaxation that follows a capture are the first cell's. Any other charge takes the change of the nearest one that was repeated. Counting from the valence-band top, the first cell alone gave (+2/0) at 1.58 eV; (0/−1) at 4.90 eV. Not all of that is settled.", "The level (+2/0) takes more than one electron at once (negative U), and there the charge +1 lies 0.25 eV higher.", "At a charge of 0, it has 7 O at 2.35 to 2.72 Å, 2 Hf at 2.49 to 2.59 Å and 1 Zr at 2.66 Å, and one O atom has moved 0.7 Å away from it. At a charge of −1, with one unpaired electron and 63% of the atoms' spin on one Zr, it has 7 O at 2.39 to 2.70 Å, 2 Zr at 2.52 Å and 1 Hf at 2.66 Å, and one O atom has moved 0.8 Å away from it. At a charge of +2, it has 10 O at 2.49 to 3.01 Å, 3 Hf at 2.51 to 2.96 Å and 1 Zr at 2.54 Å, and one O atom has moved 1.9 Å away from it, and two O have formed a bond of 1.51 Å.", "At a charge of +2 the defect can capture an electron from the conduction-band bottom, which frees 3.55 eV. The atoms then rearrange, by 14.8 amu^½ Å in mass-weighted distance. An atom moves by 1.5 Å or more, even to the nearest copy of the final structure. Any error in HSE06's gap passes into these energies. This capture is at the level (+2/+1), 1.83 eV above the valence-band top and 3.55 eV below the conduction-band bottom. That isn't among the levels above, since the state at a charge of +1 misses being stable by 0.25 eV where it comes nearest. In that state, with one unpaired electron and 87% of the atoms' spin on two O, it has 8 O at 2.41 to 2.92 Å, 2 Hf at 2.50 to 2.69 Å and 2 Zr at 2.72 to 2.80 Å, and one O atom has moved 1.4 Å away from it. With the atoms held, the captured electron's level lies near its band as the supercell's own run has that, which needn't be at the edge from which these energies count. So it may be mixed with that band's states, which would weaken the forces, and the relaxation energy, the phonons' energy, the Huang–Rhys factor, the barrier and any emission aren't settled. One pair of parabolas doesn't describe so long a move, so the phonons' energy, the Huang–Rhys factor and the barrier can't be trusted. The electron is taken from its band's edge, though by this method it first traps itself in this crystal, by 0.17 eV, which would lower the zero-phonon line by as much. In our tests of an earlier version of this method in GaN, emission peaks were 0.15 to 0.9 eV too low, or 4 to 26% of its gap.", "At a charge of −1, but for the move of the conduction-band bottom to HSE06's, electrons are bound hardly more deeply than in the perfect crystal, if at all, and may lie on the host. So that charge isn't counted. Whether a charge more negative than 0 is stable isn't known, since that turns on an energy that this method can't give.", "These numbers aren't settled, and are only for information. With the Fermi level at the valence-band top, the formation energy came out at 11.44 eV at a charge of −1 and 17.62 eV at −2. Counted from the valence-band top, the runs put the level (0/−1) at 4.90 eV.", "HSE06 often makes so wide a gap too narrow, by a few tenths of an eV or, in the widest, by over 2 eV, so levels may lie further from one edge or both than is given, and one just inside the true gap may be missed. The edges' error also passes into the formation energies of charged states, and of those with a shallow or localised carrier.", "At a charge of +2, some of the holes are in a bond between the host's own O atoms. In r²SCAN the lowest such bond that we found in the perfect crystal, calculated likewise, has its own level (+2/0) 0.42 eV above the valence-band top. To move two of the defect's holes into one far away would cost 2.32 eV at +2.", "The chemical potentials rest on energies at 0 K in r²SCAN, by our DFT code, of the elements, the host and any competing phases, each relaxed within its symmetry and searched for lower magnetic states in small cells. Those phases were picked from lists of known and predicted crystals by earlier calculations and learned potentials' estimates, so one may have been missed. Unmeasured cells that seem to be only the host with a little of the guest weren't counted.", "Between the charges +2 and 0 this Ar's Bader charge changes by only 0.02 e, so the carriers that make that difference probably lie mostly on the host's atoms.", "Between the charges 0 and −1 this Ar's Bader charge changes by only 0.05 e, so the carriers that make that difference probably lie mostly on the host's atoms."], "on HSE06": ["Our DFT code then relaxed the perfect cell and six of the defect's structures in HSE06, on the same lattice. The perfect cell's atoms moved by up to 0.02 Å, which gained 0.10 eV, and the defect's structures were given the same moves beforehand. The valence-band top and the gap of 5.45 eV are HSE06's by our DFT code for the crystal's own cell, whose atoms were relaxed likewise, but on a k-mesh and with its symmetry kept. That widened the gap by 0.07 eV.", "The study in r²SCAN has these doubts. At a charge of −1, but for the move of the conduction-band bottom to HSE06's, electrons are bound hardly more deeply than in the perfect crystal, if at all, and may lie on the host. So that charge isn't counted. Whether a charge more negative than 0 is stable isn't known, since that turns on an energy that this method can't give. The hybrid started only from its structures, so a level beside a charge of −1 isn't settled here either.", "At each structure's end our DFT code searched for a lower electronic state, with the net spin free. The atoms were held in that search, so it can miss a state that is lower only once they have moved. For the states that count it found none more than 0.03 eV lower.", "With r²SCAN, VASP also relaxed the states that are stable or nearly so in a larger supercell, of 144 atoms whose images lie 12.4 Å apart, and corrected them likewise. That changed their energies by +0.04 eV at +2, +0.13 eV at +1, +0.05 eV at 0 and +0.04 eV at −1. HSE06 wasn't run in that cell, and its energies at those charges are given the same changes. Any other charge takes the change of the nearest one that was repeated.", "As the Fermi level rises through the gap, the defect's charge seems to go from +2 to 0, then −1. (+2/0) lies 1.70 eV above the valence-band top and 3.75 eV below the conduction-band bottom. It takes more than one electron at once (negative U), and there the charge +1 lies 0.38 eV higher. (0/−1) isn't settled, and came out 5.01 eV above the valence-band top and 0.44 eV below the conduction-band bottom.", "Counting from the valence-band top, the study from r²SCAN's energies, in HSE06's gap of 5.38 eV on r²SCAN's structure, has (+2/0) at 1.58 eV; (0/−1) at 4.90 eV. Not all of that study's levels are settled.", "At a charge of 0, it has 7 O at 2.35 to 2.71 Å, 2 Hf at 2.50 to 2.60 Å and 1 Zr at 2.67 Å. At a charge of −1, with one unpaired electron and 57% of the atoms' spin on one Zr, it has 7 O at 2.39 to 2.70 Å, 2 Zr at 2.52 Å and 1 Hf at 2.67 Å, and one O atom has moved 0.8 Å away from it. At a charge of +2, it has 10 O at 2.48 to 3.03 Å, 3 Hf at 2.52 to 2.96 Å and 1 Zr at 2.54 Å, and one O atom has moved 1.9 Å away from it, and two O have formed a bond of 1.45 Å.", "The defect's own relaxation in HSE06 gained 0.08 eV at +2, 0.01 eV at +1, 0.01 eV at 0, 0.02 eV at −1 and 0.06 eV at −2.", "The following capture's numbers are only for information, and aren't settled, since one of its two states isn't counted as stable. At a charge of +2 the defect can capture an electron from the conduction-band bottom, which frees 3.37 eV. The atoms then rearrange, by 14.9 amu^½ Å in mass-weighted distance, and give 3.41 eV to phonons, which is more than that, so it gives off no light. Of that relaxation, 0.26 eV is the correction for the cell's size, mostly for the ions' polarisation beyond it. The motion and its forces are only those within the cell. An atom moves by 1.5 Å or more, even to the nearest copy of the final structure. By the forces that set off that motion, the phonons' mean energy is 10 meV, and so the Huang–Rhys factor is 341. The two states' parabolas cross 0.00 eV up, which is the classical barrier to capture without light. Any error in HSE06's gap passes into these energies. This capture is at the level (+2/+1), 2.08 eV above the valence-band top and 3.37 eV below the conduction-band bottom. That isn't among the levels above, since the state at a charge of +1 misses being stable by 0.38 eV where it comes nearest. In that state, with one unpaired electron and 92% of the atoms' spin on two O, it has 8 O at 2.42 to 2.90 Å, 2 Hf at 2.50 to 2.68 Å and 2 Zr at 2.72 to 2.82 Å, and one O atom has moved 1.4 Å away from it.", "HSE06 often makes so wide a gap too narrow, by a few tenths of an eV or, in the widest, by over 2 eV, so levels may lie further from one edge or both than is given, and one just inside the true gap may be missed.", "At a charge of +2, some of the holes are in a bond between the host's own O atoms. In HSE06 the lowest such bond that we found in the perfect crystal, calculated likewise, has its own level (+2/0) 0.58 eV above the valence-band top. To move two of the defect's holes into one far away would cost 2.24 eV at +2."], "on DD-RSH-CAM": ["Our DFT code then relaxed the perfect cell and six of the defect's structures in DD-RSH-CAM, on the same lattice. The perfect cell's atoms moved by up to 0.06 Å, which gained 0.20 eV, and the defect's structures were given the same moves beforehand. The valence-band top and the gap of 6.53 eV are DD-RSH-CAM's by our DFT code for the crystal's own cell, whose atoms were relaxed likewise, but on a k-mesh and with its symmetry kept. That widened the gap by 0.14 eV. DD-RSH-CAM's share of exact exchange falls from 100% at short range to 21% at long range, which is the inverse of the crystal's electronic permittivity, and is half way between at 0.3 Å. Where a band edge is made of d levels whose shell isn't full, DD-RSH-CAM's gap can be far too wide: by 1 to 3 eV in the monoxides from MnO to NiO (Liu et al., 2020, J. Phys.: Condens. Matter 32, 015502). In our tests it is 0.7 eV too wide in TiO₂, whose shell is empty, and in LiCoO₂, whose cobalt has no moment, it is 6.5 eV where HSE06 gives 4.2.", "The study in r²SCAN has these doubts. At a charge of −1, but for the move of the conduction-band bottom to HSE06's, electrons are bound hardly more deeply than in the perfect crystal, if at all, and may lie on the host. So that charge isn't counted. Whether a charge more negative than 0 is stable isn't known, since that turns on an energy that this method can't give. The hybrid started only from its structures, so a level beside a charge of −1 isn't settled here either.", "A charge of −2 isn't counted, since its last carriers may belong to the host, and stay near the defect only in so small a cell. But it may be a real state of the defect.", "At each structure's end our DFT code searched for a lower electronic state, with the net spin free. The atoms were held in that search, so it can miss a state that is lower only once they have moved. For the states that count it found none more than 0.03 eV lower.", "With r²SCAN, VASP also relaxed the states that are stable or nearly so in a larger supercell, of 144 atoms whose images lie 12.4 Å apart, and corrected them likewise. That changed their energies by +0.04 eV at +2, +0.13 eV at +1, +0.05 eV at 0 and +0.04 eV at −1. DD-RSH-CAM wasn't run in that cell, and its energies at those charges are given the same changes. Any other charge takes the change of the nearest one that was repeated.", "As the Fermi level rises through the gap, the defect's charge seems to go from +2 to 0, then −1, then −2. (+2/0) lies 2.41 eV above the valence-band top and 4.12 eV below the conduction-band bottom. It takes more than one electron at once (negative U), and there the charge +1 lies 0.25 eV higher. (0/−1) isn't settled, and came out 5.70 eV above the valence-band top and 0.83 eV below the conduction-band bottom. (−1/−2) isn't settled, and came out 6.43 eV above the valence-band top and 0.10 eV below the conduction-band bottom.", "Counting from the valence-band top, the study from r²SCAN's energies, in HSE06's gap of 5.4 eV, has (+2/0) at 1.58 eV; (0/−1) at 4.90 eV. That puts (+2/0) 3.80 eV and (0/−1) 0.48 eV below HSE06's conduction-band bottom. Not all of that study's levels are settled.", "At a charge of 0, it has 7 O at 2.35 to 2.69 Å, 2 Hf at 2.50 to 2.60 Å and 1 Zr at 2.67 Å. At a charge of −1, with one unpaired electron and 61% of the atoms' spin on one Zr, it has 7 O at 2.38 to 2.69 Å, 2 Zr at 2.52 Å and 1 Hf at 2.67 Å, and one O atom has moved 0.7 Å away from it. At a charge of +2, it has 9 O at 2.48 to 2.89 Å, 3 Hf at 2.52 to 2.98 Å and 1 Zr at 2.55 Å, and one O atom has moved 1.9 Å away from it, and two O have formed a bond of 1.44 Å. At a charge of −2, it has 7 O at 2.40 to 2.66 Å, 2 Zr at 2.48 to 2.52 Å and 1 Hf at 2.65 Å, and one O atom has moved 0.8 Å away from it.", "The defect's own relaxation in DD-RSH-CAM gained 0.19 eV at +2, 0.07 eV at +1, 0.04 eV at 0, 0.07 eV at −1 and 0.21 eV at −2.", "The following capture's numbers are only for information, and aren't settled, since one of its two states isn't counted as stable. At a charge of +2 the defect can capture an electron from the conduction-band bottom, which frees 3.87 eV. Its luminescence isn't settled, since with the atoms held the charge of +1 didn't stay on the defect, so these numbers are only for information. The atoms then rearrange, by 15.2 amu^½ Å in mass-weighted distance, and give 3.64 eV to phonons, so the emission peaks at 0.23 eV. Of that relaxation, 0.26 eV is the correction for the cell's size, mostly for the ions' polarisation beyond it. The motion and its forces are only those within the cell. An atom moves by 1.5 Å or more, even to the nearest copy of the final structure. By the forces that set off that motion, the phonons' mean energy is 10 meV, and so the Huang–Rhys factor is 350. That makes the band 0.46 eV wide at half its height in the cold, and 1.03 eV at 300 K. The two states' parabolas cross 0.00 eV up, which is the classical barrier to capture without light. Any error in DD-RSH-CAM's gap passes into these energies. This capture is at the level (+2/+1), 2.66 eV above the valence-band top and 3.87 eV below the conduction-band bottom. That isn't among the levels above, since the state at a charge of +1 misses being stable by 0.25 eV where it comes nearest. In that state, with one unpaired electron and 67% of the atoms' spin on one O, it has 8 O at 2.43 to 2.90 Å, 2 Hf at 2.51 to 2.69 Å and 2 Zr at 2.71 to 2.81 Å, and one O atom has moved 1.5 Å away from it.", "That near the conduction-band bottom, and at so high a charge, (−1/−2) may not lie in the gap at all, given the error of the correction for the cell's size.", "At a charge of +2, some of the holes are in a bond between the host's own O atoms. In DD-RSH-CAM the lowest such bond that we found in the perfect crystal, calculated likewise, has its own level (+2/0) 1.29 eV above the valence-band top. To move two of the defect's holes into one far away would cost 2.23 eV at +2."]}, "run_times": ["HSE06 single point, with a search for lower states, in our DFT code, 2 runs (72 to 73 atoms): 518 to 827 s each on 8 vCPUs (AMD EPYC, Intel Xeon).", "HSE06 relaxation, with a search for lower states, in our DFT code, 8 runs (72 to 73 atoms): 307 to 2,137 s each on 8 vCPUs (AMD EPYC, Intel Xeon).", "HSE06 band edges of the host in our DFT code (12 atoms): 26 s on 16 vCPUs (AMD EPYC).", "HSE06 relaxation of the host's own cell in our DFT code (12 atoms): 180 s on 8 vCPUs (Intel Xeon).", "HSE06 band edges of the host in our DFT code (12 atoms): 40 s on 8 vCPUs (AMD EPYC).", "DD-RSH-CAM single point, with a search for lower states, in our DFT code, 2 runs (72 to 73 atoms): 738 to 1,297 s each on 8 vCPUs (AMD EPYC, Intel Xeon).", "DD-RSH-CAM relaxation, with a search for lower states, in our DFT code, 8 runs (72 to 73 atoms): 609 to 6,904 s each on 8 vCPUs (AMD EPYC, Intel Xeon).", "DD-RSH-CAM band edges of the host in our DFT code (12 atoms): 32 s on 16 vCPUs (AMD EPYC).", "DD-RSH-CAM relaxation of the host's own cell in our DFT code (12 atoms): 278 s on 8 vCPUs (Intel Xeon).", "DD-RSH-CAM band edges of the host in our DFT code (12 atoms): 132 s on 8 vCPUs (AMD EPYC).", "HSE06 single point of a reference in our DFT code (1 atoms): 6 s on 8 vCPUs (AMD EPYC).", "r²SCAN single point, with a search for lower states, in our DFT code, 4 runs (72 to 73 atoms): 38 to 113 s each on 8 vCPUs (AMD EPYC).", "r²SCAN single point of a reference in our DFT code (1 atoms): 6 s on 8 vCPUs (Intel Xeon).", "G₀W₀ of the host in our DFT code (12 atoms): 14 s on 16 vCPUs (AMD EPYC).", "G₀W₀ of a doped supercell in our DFT code, 2 runs (73 atoms): 80 to 81 s each on 16 vCPUs (Intel Xeon)."]}